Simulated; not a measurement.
{"formula": "Cu4AuZn", "space_group": "P2_1/m", "property": "orbital make-up of the electronic states", "method": {"name": "r²SCAN, with Löwdin's projections of the states", "program": "our DFT code", "known_error": "In our tests on 61 crystals, our DFT code and VASP agreed within 0.05 eV on a centre and 1 point on a share nine times in ten, but another choice of orbitals often changes a share by 10 to 60% of itself, and typically moves a centre by 0.1 eV, or by 0.3 for an early metal's d and 0.7 for a metal's p."}, "notes": ["Our DFT code projects the states on free atoms' orbitals, made orthogonal by Löwdin's method, and our own script averages over energy, so counts and shares are approximate.", "A shell's centre is the mean energy of the middle 80% of its filled states, over all its element's atoms, and its marks are the means around their 10% and 90% points. Its count includes its share of the bonds, so a formally empty shell has one too.", "In our tests against measurement (in arXiv:1505.05245 and arXiv:2007.11150), r²SCAN put the d states of Zn and Cd 1.6 to 3.2 eV too high.", "Energies are from the Fermi level, and states are counted down to −12 eV, or −17 for Zn 3d. A shell may have gaps between its marks, so its centre is a mean and needn't be a level. Weight in a distant band can pull a mark far out, and the centre too.", "Densities of states are of both spins, and are converged to about 5%, except beside narrow peaks and in dips. Those at the Fermi level are averaged over about 0.1 eV, so beside a steep edge they take in its tail.", "These states are calculated without spin–orbit coupling, which would split Au 5d."], "caution": "Some of these results are doubtful; see the notes after them.", "structure": {"cell": {"a": 4.57, "b": 4.278, "c": 7.872, "beta": 90.39}, "sites": [["Cu", "2e", 0.1588, 0.25, 0.0011], ["Cu", "2e", 0.1675, 0.25, 0.3395], ["Cu", "2e", 0.661, 0.25, 0.5065], ["Cu", "2e", 0.6843, 0.25, 0.8271], ["Au", "2e", 0.6612, 0.25, 0.1668], ["Zn", "2e", 0.1615, 0.25, 0.6585]], "relaxed_in": "r²SCAN", "starting_structure": "a calculated one from the Alexandria database"}, "values": {"filled_shells": {"Cu 3d": {"electrons_per_atom": 9.8, "centre_eV": -2.95, "lower_mark_eV": -4.5, "upper_mark_eV": -1.9}, "Au 5d": {"electrons_per_atom": 9.7, "centre_eV": -5.25, "lower_mark_eV": -6.6, "upper_mark_eV": -2.5}, "Zn 3d": {"electrons_per_atom": 10.0, "centre_eV": -7.7, "lower_mark_eV": -7.9, "upper_mark_eV": -6.8}}, "states_at_the_fermi_level_per_eV_per_atom": 0.27, "mean_states_per_eV_per_atom_in_ranges_from_the_fermi_level": {"−1.5 to 0 eV": 0.33, "−0.3 to 0 eV": 0.28, "0 to 0.3 eV": 0.27, "0 to 1.5 eV": 0.26}, "shares_at_the_fermi_level_percent": {"Cu 3d": 22, "Au 5d": 5, "the rest": 73}, "states_at_the_fermi_level_per_eV_per_atom_of_its_element": {"Cu 3d": 0.089, "Au 5d": 0.077, "Zn 3d": 0.006}}, "ground_state": {"method": "r²SCAN", "program": "our DFT code", "energy_above_hull_meV_per_atom": 9, "magnetic_order": "none"}, "notes_on_the_results": {"notes": ["Within 1.5 eV of the Fermi level the density of states, per eV and atom and averaged over about 0.1 eV, is highest (0.43) at −1.40 eV. Within 1.5 eV of the Fermi level it is lowest (0.25) at the upper end of that range.", "The rest of the states lies in shells that aren't named, such as most elements' outer s, or in no orbital, as between the atoms. At the Fermi level it is so large that the named shells are a poor description. Most metals' empty p shells aren't projected on, so their neighbours' counts and shares take in part of that weight."]}, "run_times": {"this_property": ["Our DFT code, r²SCAN single point with density of states (12 atoms, 320 k-points, 2,025-point k-mesh for the density of states): 84 s on 16 vCPUs (Intel Xeon)."]}}